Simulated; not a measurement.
{"formula": "NiPdPt2", "space_group": "P4/mmm", "property": "relaxed structure and formation energy", "method": {"name": "r²SCAN", "program": "dft", "known_error": "On magnetic metals in our tests, it missed measured formation enthalpies by 0.08 eV per atom and volumes by 2% on average. Its competing phases and elements may have used any of our builds. Put on one zero, their energies agreed within 0.13 meV per atom in nine of ten, but about one magnetic run in fifty ended in another state."}, "notes": ["A learned potential took the relaxation's first steps, and DFT finished it. No distortion of lower symmetry was looked for, except any that an order of spins or orbitals brings, so the crystal may be unstable against one.", "The values with spin–orbit coupling rest on a further run, with no atom moved and the spins started along c. All the others leave it out.", "The hull is built from a list of measured and predicted phases of these elements, in the same method. Most of those were relaxed by a learned potential and then loosely by DFT, which in a few left the potential's cell as it was.", "In our tests the cohesive energies of 22 transition metals missed by 0.4 eV per atom on average, and a compound carries its elements' errors in proportion.", "The states at the Fermi level are averaged over about 0.1 eV.", "The formation energy is relative to ferromagnetic fcc Ni, fcc Pd (ferromagnetic in r²SCAN, unlike the real metal; the moments lower that metal by about 10 meV per Pd atom) and fcc Pt.", "r²SCAN can give a metal moments that are too large, or that the real one lacks, and can choose the wrong order."], "structure": {"cell": {"a": 3.853, "c": 3.817}, "sites": [["Ni", "1a", 0, 0, 0], ["Pd", "1c", 0.5, 0.5, 0], ["Pt", "2e", 0, 0.5, 0.5]], "relaxed_in": "r²SCAN", "before_relaxation": {"source": "a calculated one from the Alexandria database", "space_group": "P4/mmm", "cell": {"a": 3.874, "c": 3.878}, "sites": [["Ni", "1a", 0, 0, 0], ["Pd", "1c", 0.5, 0.5, 0], ["Pt", "2e", 0, 0.5, 0.5]]}}, "values": {"formation_energy_eV_per_atom": -0.057, "energy_above_hull_meV_per_atom": 63, "cohesive_energy_eV_per_atom": 5.09, "band_gap_eV": 0.0, "states_at_fermi_level_per_eV_per_atom": 1.38, "unenhanced_sommerfeld_coefficient_mJ_per_K2_per_mol_of_atoms": 3.26, "density_g_per_cm3": 16.27, "volume_Å3_per_atom": 14.17, "magnetic_order": "ferromagnetic", "kind_of_order_is_decided_in_this_method": true, "net_moment_μB_per_formula_unit": 1.72, "formation_energy_with_spin_orbit_eV_per_atom": -0.054, "band_gap_with_spin_orbit_eV": 0.0, "states_at_fermi_level_with_spin_orbit_per_eV_per_atom": 1.29, "dimensions_of_bonding": 3, "is_polar": false, "nearest_neighbours_Å": {"Ni–Pt": 2.71, "Pd–Pt": 2.71}, "neighbours": {"Ni": "8 Pt at 2.71 Å and 4 Pd at 2.72 Å [cuboctahedron]", "Pd": "8 Pt at 2.71 Å and 4 Ni at 2.72 Å [cuboctahedron]", "Pt": "4 Ni at 2.71 Å, 4 Pd at 2.71 Å and 4 Pt at 2.72 Å [cuboctahedron]"}, "shortest_distances_of_other_pairs_Å": {"Ni–Ni": 3.82, "Pd–Pd": 3.82}, "lowest_mixture_of_other_formulas": [{"formula": "NiPd2Pt2", "space_group": "I4/mmm", "share_of_atoms": 0.625, "formation_energy_eV_per_atom": -0.096, "structure_is_by_analogy": true}, {"formula": "NiPt2", "space_group": "I4/mmm", "share_of_atoms": 0.375, "formation_energy_eV_per_atom": -0.125, "structure_is_from": "Alexandria"}], "energy_above_that_mixture_meV_per_atom": 50}, "notes_on_the_results": {"notes": ["The crystal lies 63 meV per atom above another structure of this formula, one from Alexandria in space group P4/mmm too but with its atoms arranged differently. That structure has a formation energy of −0.120 eV per atom and 14.1 Å³ per atom, and is listed with 4 atoms in its primitive cell. On its own mesh of k-points, that structure's gap is zero in r²SCAN."]}, "run_times": {"relaxation_and_ground_state": ["The learned potential PET-OMat, first guess at the structure, which DFT may not use (4 atoms): 11 s on 4 vCPUs (AMD EPYC).", "r²SCAN single point, 11 runs: from 8 s (4 atoms, 700 k-points, light settings) to 61 s (8 atoms, 384 k-points, spin-polarised, light settings) on 4 vCPUs (Intel Xeon), summing to 4.6 min.", "r²SCAN relaxation (4 atoms, 640 k-points, spin-polarised, 5 steps): 27 s on 4 vCPUs (Intel Xeon).", "r²SCAN relaxation, 2 runs (spin-polarised): 19 s (8 atoms, 384 k-points, 4 steps) and 23 s (4 atoms, 3,456 k-points, 6 steps) on 16 vCPUs (Intel Xeon).", "r²SCAN single point (8 atoms, 1,728 k-points, spin-polarised): 40 s on 16 vCPUs (Intel Xeon).", "r²SCAN relaxation (8 atoms, 1,728 k-points, spin-polarised, 5 steps): 1.8 min on 16 vCPUs (Intel Xeon).", "r²SCAN single point with band energies (4 atoms, 3,456 k-points, bands at 322 k-points, spin-polarised): 9 s on 16 vCPUs (AMD EPYC).", "r²SCAN single point with density of states (4 atoms, 2,662 k-points, spin-polarised): 40 s on 4 vCPUs (Intel Xeon).", "r²SCAN+SOC single point with density of states (4 atoms, 2,662 k-points): 60 s on 16 vCPUs (Intel Xeon).", "Together these used 92 vCPU-minutes."]}}